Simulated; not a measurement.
{"formula": "MoFeAl", "space_group": "I4mm", "property": "altermagnetism and spin splitting", "method": {"name": "r²SCAN", "program": "dft", "known_error": "Its classing of a given order agreed with a second analysis for all 137 antiferromagnets in our tests, so it is as sure as the calculated order and structure."}, "notes": ["In the calculated order, spins are opposed in all of the Fe–Fe pairs at 2.88 Å and in none at 4.07 Å. The real crystal's pattern can be another.", "The remaining notes are on the crystal's structure and ground state.", "r²SCAN puts the magnetic metals Cr, Fe and Co too low in energy beside many of their compounds, so one that has been made can seem unstable, most of all where that element is among its competing phases.", "r²SCAN can give a metal moments that are too large, or that the real one lacks, and can choose the wrong order."], "values": {"is_altermagnet": false, "largest_spin_moment_within_a_sphere_μB": 1.85}, "structure": {"cell": {"a": 2.879, "c": 9.747}, "sites": [["Mo", "2a", 0, 0, 0], ["Fe", "2a", 0, 0, 0.3416], ["Al", "2a", 0, 0, 0.6898]], "relaxed_in": "r²SCAN", "starting_structure": "a calculated one from the Alexandria database"}, "ground_state": {"method": "r²SCAN", "program": "dft", "energy_above_hull_meV_per_atom": 128, "magnetic_order": "antiferromagnetic"}, "notes_on_the_results": {"notes": ["It isn't an altermagnet, since a translation takes one spin's atoms to the other's, which makes the two spins' bands the same at every k-point. None of the orders that were searched is one."]}}